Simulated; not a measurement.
{"formula": "Nb9O21(PO4)", "space_group": "I-4", "property": "point defect", "of": {"defect": "Cl on O's site", "site": ["O", "8g", 0.1753, 0.7799, 0.0175]}, "method": {"name": "HSE06 supercell at one k-point, with the atoms held where r²SCAN left them after a search in PBEsol, and corrected for its size", "program": "VASP 6.6.1, with our DFT code for the band gap and the permittivities, and pydefect 0.10.1 for the correction"}, "notes": ["Only the nearest neighbours are listed, so longer bonds may be left out.", "In such a compound of Nb, HSE06's gap may be too wide as well as too narrow, and the levels' depths err with it.", "The remaining notes are on the crystal's structure and ground state.", "The gap in r²SCAN is typically 20 to 30% too narrow, by our tests."], "caution": "Some of these results are doubtful; see the notes after them.", "values": {"host_band_gap_eV": 3.69, "stable_charges": [1, 0], "further_charges_may_be_stable": true, "transition_levels": [{"charges": "+1/0", "above_valence_band_eV": null, "below_conduction_band_eV": null}]}, "structure": {"cell": {"a": 15.671, "c": 3.823}, "sites": [["Nb", "2a", 0, 0, 0], ["Nb", "8g", 0.1093, 0.2181, -0.0068], ["Nb", "8g", 0.1131, 0.6709, -0.0036], ["P", "2c", 0, 0.5, 0.25], ["O", "2b", 0, 0, 0.5], ["O", "8g", 0.0106, 0.7198, -0.0097], ["O", "8g", 0.0508, 0.4352, 0.469], ["O", "8g", 0.053, 0.116, -0.0023], ["O", "8g", 0.1128, 0.252, 0.4912], ["O", "8g", 0.1554, 0.3553, -0.0095], ["O", "8g", 0.1753, 0.7799, 0.0175]], "relaxed_in": "r²SCAN", "starting_structure": "a measured one from the Crystallography Open Database"}, "ground_state": {"method": "r²SCAN", "program": "our DFT code", "energy_above_hull_meV_per_atom": 0, "magnetic_order": "none"}, "notes_on_the_results": {"notes": ["By its imaginary polar vibration the perfect crystal would distort at 0 K, and these numbers are for the undistorted form.", "Charges from +1 to −1 were calculated, in a supercell of 105 atoms whose images lie 11.5 Å apart. There, at one mean-value k-point, away from Γ, VASP relaxed twelve defect structures with PBEsol, and then, with r²SCAN, the best at each charge that the defect held. A relaxation stops, often at its first step in the second functional, once it is predicted to gain under 4 meV more in the first or 8 meV in the second, and that gain is counted. One that runs out of steps may have up to 50 meV left. The size correction (after Kumagai and Oba) uses a static permittivity taken as 49 to over 200 by axis. In our DFT code's perturbation theory with r²SCAN a polar vibration is imaginary, at 150i cm⁻¹, so the crystal has no static permittivity of its own, and that vibration is taken as real and very soft. Of three sites it is on the one that is lowest at a charge of +1, by 0.17 and 0.60 eV in PBEsol. Its other charges were started only there, and on another site its levels may differ. Of the seven sites that O has, only three were calculated.", "VASP then ran HSE06 on two of the defect's structures and on the perfect cell, with the atoms held. Those are the states that were stable in r²SCAN or might become so, and the hybrid hasn't tested any other charge. The valence-band top is the perfect cell's highest level, moved by r²SCAN's step from its k-point to the true top, and the gap of 3.7 eV is HSE06's by our DFT code.", "As the Fermi level rises through the gap, the defect's charge goes from +1 to 0. (+1/0) isn't settled: at a charge of 0, the search for a trapped electron found only one that has at most a quarter of its orbital on any one atom, and whose depth this method can't give. Such a carrier can still be a small polaron that one atom shares with its neighbours. By r²SCAN or r²SCAN+rVV10, with the self-interaction taken out, most that we examined had over two thirds of their orbital on seven atoms. It isn't known whether the defect can turn negative.", "Counting from the valence-band top, the study from r²SCAN's energies, in the same gap, has (+1/0) not settled.", "At a charge of +1, it has 2 Nb at 2.42 to 2.46 Å and 4 O at 2.76 to 2.83 Å, where O had 2 Nb at 1.86 to 1.97 Å and 4 O at 2.75 to 2.79 Å, and lies 0.7 Å off the site.", "In HSE06 some of the charge is in a band at a charge of 0, so that state is left out.", "At a charge of −1 the extra electrons spread widely from each of the search's usual starting structures that settled in PBEsol, whose conduction band lies too low. A DX centre isn't ruled out.", "These further numbers aren't settled. A state at a charge of 0 isn't counted, since some of the charge is in a band. If it is counted, then by HSE06's own states, at +1 and 0, (+1/0) lies 0.23 eV below the conduction-band bottom. The energy of an electron in a wide orbital depends on the cell. At its one k-point, the perfect crystal's lowest empty level lies 0.00 eV above the conduction-band bottom, and the electron gains up to 0.09 eV by exchange with itself.", "Another form of this crystal is 1 meV per atom lower, so this one may be unstable to a distortion that this supercell can't hold."], "on_the_method": {"known_error": "Twenty donors' levels were 0.13 eV from measured ones on average, but the eight deeper than 0.1 eV were 0.3 off and the worst 1.2."}}, "run_times": {"this_property": ["Our DFT code, r²SCAN single point (35 atoms, 24 k-points): 21 s on 4 vCPUs (AMD EPYC).", "Our DFT code, HSE06 single point with band energies (35 atoms, 24 k-points, bands at 4 k-points): 5.2 min on 16 vCPUs (AMD EPYC).", "Our DFT code, r²SCAN single point with band energies (35 atoms, 40 k-points, bands at 4 k-points): 15 s on 16 vCPUs (AMD EPYC).", "Our DFT code, r²SCAN DFPT Γ-point phonons, permittivity and Born charges with their ground state (35 atoms, 40 k-points, further k-points of its own for the field's response): 3.6 min on 16 vCPUs (AMD EPYC).", "pydefect, finite-size charge corrections, 15 runs: 2 to 4 s each on 4 vCPUs (AMD EPYC), summing to 50 s.", "Its runs, timed or not, include those on the perfect crystal, and the semilocal search for the defect's structures."]}}